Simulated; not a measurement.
{"formula": "MgSn(CO3)2", "space_group": "R-3", "property": "Mössbauer parameters", "of": {"nucleus": "119Sn"}, "method": {"name": "r²SCAN", "program": "dft", "known_error": "In our tests its isomer shifts missed 27 measured ones by 0.12 mm/s on average, and its splittings were typically a quarter off, and too large for tin(II)."}, "notes": ["The parameters are for atoms at rest. Velocities are for the γ ray of 23.87 keV. The splitting has the sign of eQVzz, for the excited level's tabulated quadrupole moment Q of −132 mb (Stone, IAEA, INDC(NDS)-0833, 2021).", "The isomer shift is against CaSnO₃ or SnO₂, from the density at the nucleus by a straight line that is fitted to the measured shifts of 27 sites. How well it ranks similar crystals hasn't been tested.", "Spin–orbit coupling is left out, which can move the gradients at and beside Sn. In our tests it moved some heavy elements' by next to nothing, and Bi's in Bi₂Se₃ by over half.", "The remaining notes are on the crystal's structure and ground state.", "The gap in r²SCAN is typically 20 to 30% too narrow, by our tests."], "values": {"sites": {"Sn": {"isomer_shift_mm_per_s": 4.6, "quadrupole_splitting_mm_per_s": 0.24, "Vzz_1e21_V_per_m2": -2.87, "asymmetry": 0, "Vzz_axis": "along c"}}}, "structure": {"cell": {"a": 4.903, "c": 16.439}, "sites": [["Mg", "3a", 0, 0, 0], ["Sn", "3b", 0, 0, 0.5], ["C", "6c", 0, 0, 0.2607], ["O", "18f", 0.0484, 0.4358, 0.4074]], "relaxed_in": "r²SCAN", "starting_structure": "a calculated one, made by putting other elements into a structure from the Materials Project or the Crystallography Open Database and relaxing it with the learned potential PET-OMat"}, "ground_state": {"method": "r²SCAN", "program": "dft", "energy_above_hull_meV_per_atom": 101, "magnetic_order": "none"}, "notes_on_the_results": {"notes": ["By Löwdin's projections, Sn's valence shell holds 1.95 s and 1.00 p electrons, of which the p orbital along the axis of Vzz holds 0.36 electrons, and the two across it 0.32 each on average. These counts move charge from anions to cations, so they compare only between sites with like neighbours, and to about 0.03 electron. In our tests an imbalance of under 0.2 electron followed the gradient poorly. In a few test crystals an s electron was worth about +3.6 mm/s of shift, and a p electron −0.4."]}, "run_times": {"this_property": ["r²SCAN single point with electric field gradients (10 atoms, 432 k-points): 8 s on 4 vCPUs (AMD EPYC).", "r²SCAN single point (10 atoms, 432 k-points): 11 s on 4 vCPUs (AMD EPYC).", "Together these used 76 vCPU-seconds."]}}